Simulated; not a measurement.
{"formula": "MgSiO3", "space_group": "Pnma", "property": "point defect", "of": {"defect": "Mg vacancy"}, "method": {"name": "HSE06 supercell at one k-point, with the atoms held where r²SCAN left them after a search in PBEsol, and corrected for its size", "program": "VASP 6.6.1, with our DFT code for the band gap and the permittivities, and pydefect 0.10.1 for the correction", "known_error": "This sort of defect wasn't checked systematically, but donors' levels deeper than 0.1 eV were 0.3 eV from measured ones on average, and anion vacancies' 0.5 eV; it binds localised holes less deeply than our study in r²SCAN, by up to 2 eV in the widest gaps."}, "notes": ["Charges from +4 to −2 were calculated, in a supercell of 80 atoms whose images lie 9.5 Å apart. There, at one mean-value k-point, away from Γ, VASP relaxed 51 defect structures with PBEsol, and then, with r²SCAN, the best at each charge that the defect held. A relaxation stops, often at its first step in the second functional, once it is predicted to gain under 4 meV more in the first or 8 meV in the second, and that gain is counted. One that runs out of steps may have up to 50 meV left. The size correction (after Kumagai and Oba) uses a static permittivity of 13 to 24 by axis.", "Only the nearest neighbours are listed, so longer bonds may be left out.", "The remaining notes are on the crystal's structure and ground state.", "The measured crystal that matches it was made under high pressure, and may be only metastable at normal pressure.", "A real form can lie above another if it is made at high pressure or temperature. DFT can also misrank two forms, as r²SCAN puts rutile above anatase, and hcp Co above bcc.", "The gap in r²SCAN is typically 20 to 30% too narrow, by our tests."], "caution": "Some of these results are doubtful; see the notes after them.", "structure": {"cell": {"a": 4.933, "b": 6.899, "c": 4.774}, "sites": [["Mg", "4c", 0.0576, 0.25, 0.4849], ["Si", "4a", 0, 0, 0], ["O", "4c", 0.466, 0.25, 0.6034], ["O", "8d", 0.2015, 0.5534, 0.6965]], "relaxed_in": "r²SCAN", "starting_structure": "a measured one from the Crystallography Open Database"}, "values": {"host_band_gap_eV": 7.93, "stable_charges": [3, 2, -2], "further_charges_may_be_stable": true, "transition_levels": [{"charges": "+3/+2", "above_valence_band_eV": 0.11, "below_conduction_band_eV": 7.82}, {"charges": "+2/-2", "above_valence_band_eV": 1.35, "below_conduction_band_eV": 6.59}]}, "ground_state": {"method": "r²SCAN", "program": "our DFT code", "energy_above_hull_meV_per_atom": 201, "magnetic_order": "none"}, "notes_on_the_results": {"notes": ["VASP then ran HSE06 on seven of the defect's structures and on the perfect cell, with the atoms held. Those are the states that were stable in r²SCAN or might become so, and the hybrid hasn't tested any other charge. The valence-band top is the perfect cell's highest level, moved by r²SCAN's step from its k-point to the true top, and the gap of 7.9 eV is HSE06's by our DFT code.", "As the Fermi level rises through the gap, the defect's charge goes from +3 to +2, then −2. (+3/+2) lies 0.11 eV above the valence-band top and 7.82 eV below the conduction-band bottom. (+2/−2) lies 1.35 eV above the valence-band top and 6.59 eV below the conduction-band bottom. It takes more than one electron at once (negative U), and there the charge +1 lies 0.81 eV higher, 0 lies 0.60 eV higher and −1 lies 0.04 eV higher.", "Counting from the valence-band top, the study from r²SCAN's energies, in the same gap, has (+3/+2) at 0.47 eV; (+2/−1) unsettled at 1.15 eV; (−1/−2) at 2.14 eV. That study's energy at a charge of −1 isn't plain r²SCAN's, whose self-interaction tends to spread a carrier. The trapped hole's energy is taken from its orbital, as calculated in the same structure without that carrier.", "At a charge of −2, its 8 nearest O (at first 2.02 to 2.43 Å away) move about 0.05 Å outwards. At a charge of +2, one O atom nearby moves 2.2 Å, into the empty site, and then has 2 O at 1.47 Å. At a charge of +3, with one unpaired electron and 66% of the atoms' spin on one O, one O atom nearby moves 2.2 Å, into the empty site, and then has 2 O at 1.45 Å.", "At a charge of +2, HSE06 leaves a force of 1.5 eV/Å, net of any in the perfect cell, on an atom, so that state might gain up to some tenths of an eV by relaxing. With self-interaction taken out, the study in r²SCAN traps a hole 2.14 eV from the valence-band top, at a charge of −1. Methods can differ by half an eV or more on such a carrier, even on one structure.", "At a charge of +3 at least one starting structure didn't settle, or rearranged the whole cell, and is left out. At a charge of 0 or above, the vacancy's holes can bond the anions around it in many ways. So further starting structures brought those anions together, or moved one towards the empty site. The most promising new structures, if any, were also relaxed in r²SCAN, and count where it finds them clearly lower. A still lower one isn't ruled out. That near the valence-band top, and at so high a charge, (+3/+2) may not lie in the gap at all, given the error of the correction for the cell's size.", "The study in r²SCAN has these doubts, which the hybrid hasn't tested. With the Fermi level at the valence-band top, Si on Mg's site and a distant vacancy of Si together cost 1.0 eV less, so there this vacancy may turn into such a pair.", "In the study in r²SCAN, the last hole at a charge of +3 is bound hardly more deeply, if at all, than one that traps itself in the perfect crystal, which gains 0.83 eV with its self-interaction avoided. So it may belong or pass to the host, and that charge may not be stable. HSE06 often makes so wide a gap too narrow, by a few tenths of an eV or, in the widest, by over 2 eV, so levels may lie further from one edge or both than is given, and one just inside the true gap may be missed.", "The remaining notes are on the crystal's structure and ground state.", "The crystal lies 201 meV per atom above another structure of this formula, a measured one (COD 1548551) in space group P2_1/c."]}, "run_times": {"this_property": ["Our DFT code, r²SCAN single point (20 atoms, 72 k-points): 11 s on 4 vCPUs (Intel Xeon).", "Our DFT code, HSE06 single point with band energies (20 atoms, 32 k-points, bands at 1 k-point): 34 s on 16 vCPUs (Intel Xeon).", "Our DFT code, r²SCAN single point with band energies (20 atoms, 108 k-points, bands at 4 k-points): 12 s on 4 vCPUs (Intel Xeon).", "Our DFT code, r²SCAN DFPT Γ-point phonons, permittivity and Born charges with their ground state (20 atoms, 72 k-points, further k-points of its own for the field's response): 28 s on 16 vCPUs (AMD EPYC).", "pydefect, finite-size charge corrections, 52 runs: 2 to 3 s each on 4 vCPUs, summing to 1.8 min.", "Its runs, timed or not, include those on the perfect crystal, and the semilocal search for the defect's structures."]}}